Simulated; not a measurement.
{"formula": "LiC5H3O4N2·H2O", "space_group": "P1", "property": "Bader charges", "method": {"name": "r²SCAN+rVV10, with Bader's analysis of the density", "program": "our DFT code", "known_error": "In our tests on over 100 crystals, our DFT code's and VASP's mean charges of an element differed by 0.01 e in the median, and by about 0.3 e at most, in perchlorates, where our DFT code's match a calculation with all the electrons."}, "notes": ["Sites are numbered by element in the order of the structure's list, and are given only where an element's atoms differ by 0.05 e or more.", "A Bader charge is not an oxidation state: in a salt it's usually smaller, and in an alloy it also counts how the atoms share the space.", "Our own script averages the atoms' charges, and gives any maximum of the density on a bond between two like atoms of a non-metal or metalloid to those atoms.", "The remaining notes are on the crystal's structure and ground state.", "The gap in r²SCAN+rVV10 is typically 20 to 30% too narrow, by our tests."], "values": {"mean_charges_e": {"Li": 0.9, "C": 1.15, "O": -1.29, "N": -1.34, "H": 0.49}, "charges_of_unlike_sites_e": {"C1": 2.02, "C2": 1.42, "C3": 0.45, "C4": 0.04, "C5": 1.82, "H1": 0.64, "H2": 0.53, "H3": 0.63, "H4": 0.54, "H5": 0.12}, "mean_basin_volumes_Å3": {"Li": 3.0, "C": 6.7, "O": 17.4, "N": 13.0, "H": 2.9}}, "structure": {"cell": {"a": 4.912, "b": 5.221, "c": 6.661, "alpha": 88.79, "beta": 78.18, "gamma": 78.93}, "sites": [["Li", "1a", 0.0007, 0.0003, 0.0029], ["C", "1a", 0.3885, 0.2966, 0.741], ["C", "1a", 0.6463, 0.2141, 0.387], ["C", "1a", 0.7614, 0.5241, 0.6031], ["C", "1a", 0.8115, 0.4026, 0.4173], ["C", "1a", 0.9214, 0.7272, 0.6542], ["O", "1a", 0.1267, 0.7713, 0.5199], ["O", "1a", 0.1964, 0.2592, 0.8818], ["O", "1a", 0.3054, 0.7877, 0.1178], ["O", "1a", 0.6753, 0.0913, 0.2235], ["O", "1a", 0.8339, 0.8317, 0.8277], ["N", "1a", 0.4446, 0.1701, 0.5542], ["N", "1a", 0.5569, 0.4699, 0.7596], ["H", "1a", 0.232, 0.7457, 0.2608], ["H", "1a", 0.3216, 0.0331, 0.5415], ["H", "1a", 0.4466, 0.8915, 0.1306], ["H", "1a", 0.5104, 0.5739, 0.8962], ["H", "1a", 0.9727, 0.4434, 0.2906]], "relaxed_in": "r²SCAN+rVV10", "starting_structure": "a measured one from the Crystallography Open Database"}, "ground_state": {"method": "r²SCAN+rVV10", "program": "our DFT code", "energy_above_hull_meV_per_atom": 84, "magnetic_order": "none"}, "run_times": {"this_property": ["Our DFT code, r²SCAN+rVV10 single point with Bader charges (18 atoms, 252 k-points): 16 s on 16 vCPUs (AMD EPYC)."]}}